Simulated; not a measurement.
{"formula": "SmCuO2", "space_group": "R-3m", "property": "Seebeck coefficient against doping and temperature", "of": {"carriers": "electrons"}, "method": {"name": "Boltzmann equation at a constant relaxation time, on r²SCAN's bands with spin–orbit coupling", "program": "VASP 6.6.1 and BoltzTraP2 26.3.1", "known_error": "In our only tests with gaps over 1 eV in r²SCAN, on three oxides and TiCoSb, whose gaps reach 2.2 eV, it fell short of all 14 measured coefficients, typically by a third."}, "notes": ["The bands are VASP's, with its own PAW files, since our DFT code can't give spin–orbit coupling with the PAW files that we made to hold 4f in the core. So their gap without the coupling can differ from the ground state's.", "BoltzTraP2 interpolated the bands from 182 k-points that symmetry leaves distinct, and misses further points near the edges by about 1 meV.", "Each mass is that of one parabolic band with as many electrons and the same conductivity or Seebeck coefficient.", "The values without an axis are for grains of all orientations side by side.", "While one sign of carrier conducts, the coefficient depends on how the relaxation time changes with energy, and not on its length. The second set of values has scattering in proportion to the density of states, which in doped crystals missed measurements by more, nearly always falling short, and sometimes had the wrong sign.", "The highest power factor is sought among the dopings of 10¹⁷ to 10²¹ per cm³ that give the coefficient the carriers' own sign, and leave the Fermi level within 0.5 eV of the gap.", "Doping only moves the Fermi level in the static crystal's bands, which is crude at 10²¹ per cm³. Phonon drag and polarons are left out, and whether the crystal can be so doped or so heated isn't calculated.", "The remaining notes are on the crystal's structure and ground state.", "Sm is calculated as trivalent, with its 4f electrons held in the core, so their moment and levels are left out. Its PAW file is pslibrary's, regenerated with an added f projector that was set by agreement with VASP.", "r²SCAN binds monovalent Cu in oxides too weakly against divalent Cu and the metal, by about 0.1 eV for each Cu atom in our test against measurement. So it makes Cu₂O unstable against CuO and Cu, though the real one is stable. Sm's empty 4f level may really lie below the conduction band, and narrow the gap.", "r²SCAN puts Cu's and Ag's filled d levels too high, so such a compound's gap is typically 0.8 to 1.5 eV too narrow, and can close."], "values": {"net_doping_per_cm3": [1e+18, 1e+19, 1e+20, 1e+21], "seebeck_coefficient_microvolt_per_K": {"300 K": [-547, -350, -165, -47], "600 K": [-638, -441, -248, -93], "900 K": [-696, -498, -303, -133]}, "seebeck_coefficient_with_scattering_by_density_of_states_microvolt_per_K": {"300 K": [-495, -300, -124, -19], "600 K": [-584, -386, -195, -43], "900 K": [-634, -436, -241, -69]}, "seebeck_coefficient_by_axis_microvolt_per_K": {"a": {"300 K": [-546, -349, -164, -46], "600 K": [-636, -439, -246, -90], "900 K": [-692, -494, -299, -128]}, "c": {"300 K": [-548, -352, -167, -50], "600 K": [-643, -445, -253, -100], "900 K": [-704, -506, -311, -144]}}, "conductivity_over_relaxation_time_1e18_per_ohm_m_s": {"300 K": [0.043, 0.43, 4.2, 36], "600 K": [0.04, 0.4, 3.9, 34], "900 K": [0.037, 0.37, 3.6, 32]}, "conductivity_over_relaxation_time_by_axis_1e18_per_ohm_m_s": {"a": {"300 K": [0.045, 0.45, 4.4, 37], "600 K": [0.042, 0.42, 4.1, 35], "900 K": [0.038, 0.38, 3.7, 32]}, "c": {"300 K": [0.038, 0.38, 3.8, 34], "600 K": [0.036, 0.36, 3.6, 33], "900 K": [0.034, 0.34, 3.4, 32]}}, "fermi_level_above_the_conduction_band_bottom_eV": {"300 K": [-0.1, -0.04, 0.04, 0.22], "600 K": [-0.26, -0.14, -0.01, 0.2], "900 K": [-0.44, -0.26, -0.07, 0.18]}, "conductivity_mass_in_electron_masses": {"300 K": [0.66, 0.66, 0.67, 0.79], "600 K": [0.71, 0.71, 0.72, 0.82], "900 K": [0.77, 0.77, 0.78, 0.88]}, "seebeck_mass_in_electron_masses": {"300 K": [1.5, 1.5, 1.5, 1.6], "600 K": [1.5, 1.5, 1.5, 1.7], "900 K": [1.6, 1.6, 1.6, 1.7]}, "highest_power_factor_over_relaxation_time_1e10_W_per_m_K2_s": {"300 K": 12, "600 K": 31, "900 K": 57}, "doping_at_that_power_factor_per_cm3": {"300 K": 2e+20, "600 K": 4e+20, "900 K": 1e+21}, "seebeck_coefficient_at_that_power_factor_microvolt_per_K": {"300 K": -136, "600 K": -138, "900 K": -135}, "gap_of_these_bands_eV": 2.72}, "structure": {"cell": {"a": 3.664, "c": 17.006}, "sites": [["Sm", "3a", 0, 0, 0], ["Cu", "3b", 0, 0, 0.5], ["O", "6c", 0, 0, 0.3941]], "relaxed_in": "r²SCAN", "starting_structure": "a measured one from the Crystallography Open Database"}, "ground_state": {"method": "r²SCAN", "program": "our DFT code", "energy_above_hull_meV_per_atom": 35, "magnetic_order_without_4f_moments": "none"}, "notes_on_the_results": {"notes": ["The bands have a gap of 2.72 eV, against a gap of 2.79 eV without spin–orbit coupling. The 4f electrons of Sm are held in the core. That leaves out their moments, which would scatter the carriers, and their levels, which may lie in the gap and trap them.", "Within 0.3 eV of their bottom, the conduction bands have minima at the zone-boundary point k = (0.5, 0, 0.5) (3 valleys) and at Γ (one valley, 0.26 eV higher). Here k is in the reciprocal axes of the conventional cell. Valleys with a barrier of under 15 meV between them count as one."]}, "run_times": {"this_property": ["VASP, r²SCAN single point, 2 runs (4 atoms): 20 s (108 k-points, light settings) and 31 s (320 k-points) on 4 vCPUs (AMD EPYC).", "VASP, r²SCAN single point with band energies (4 atoms, 196 k-points, bands at 108 k-points): 67 s on 4 vCPUs (AMD EPYC).", "VASP, r²SCAN+SOC single point with band energies, 3 runs (4 atoms, 196 k-points): from 87 s (bands at 26 k-points) to 2.7 min (bands at 112 k-points) on 16 vCPUs (AMD EPYC), summing to 6.7 min.", "BoltzTraP2, band interpolation and Boltzmann transport (4 atoms, 5 bands, 182 irreducible k-points): 10 s on 4 vCPUs (Intel Xeon).", "BoltzTraP2, band interpolation and search for valleys (4 atoms, 5 bands, 182 irreducible k-points): 5 s on 4 vCPUs (Intel Xeon).", "Together these used 1.9 vCPU-hours."]}}